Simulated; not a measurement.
{"formula": "ErPt2", "space_group": "Fd-3m", "property": "relaxed structure and ground state", "method": {"name": "vdW-DF2", "program": "VASP 6.6.1", "in_general": "The crystal is relaxed with density functional theory in VASP, a plane-wave PAW code, using vdW-DF2, a nonlocal van der Waals functional, with spin. DFT starts from a learned potential's guess (PET-MAD or PET-OMat) where that lies near the starting structure, and from the starting structure too where the guess goes far. A few collinear magnetic orders are tried wherever a moment survives, and the relaxation keeps the starting symmetry unless such an order lowers it. All this is at 0 K, for perfectly ordered crystals, without zero-point energy, spin–orbit coupling or a Hubbard U. VASP gives the energies, forces and stresses, and our own optimiser moves the atoms and the cell, with the stress corrected for the finite cutoff.", "caveats": ["Holding 4f in the core can leave false steps in formation energy against La and Lu, which keep it in the valence. We haven't measured them in vdW-DF2. A frozen 4f shell overstates the lanthanides' contraction. In our r²SCAN tests against measured cells, insulators' volumes were typically 2% too large with Pr or Nd and 1 to 2% too small with Dy to Tm, against 0.5% too large with Y, La or Lu.", "Our PAW files hold the 4f electrons of Er in the core, as those of a trivalent ion, so its 4f moments and levels are left out unless a method treats that shell by name."]}, "notes": ["Er is calculated as trivalent, with its 4f electrons held in the core, so their moment and levels are left out.", "Holding 4f in the core can leave false steps in formation energy against La and Lu, which keep it in the valence. We haven't measured them in vdW-DF2. A frozen 4f shell overstates the lanthanides' contraction. In our r²SCAN tests against measured cells, insulators' volumes were typically 2% too large with Pr or Nd and 1 to 2% too small with Dy to Tm, against 0.5% too large with Y, La or Lu."], "structure": {"origin_choice": 2, "cell": {"a": 7.878}, "sites": [["Er", "8a", 0.125, 0.125, 0.125], ["Pt", "16d", 0.5, 0.5, 0.5]], "relaxed_in": "vdW-DF2", "starting_structure": "a measured one from the Crystallography Open Database", "before_relaxation": {"space_group": "Fd-3m", "origin_choice": 2, "cell": {"a": 7.575}, "sites": [["Er", "8a", 0.125, 0.125, 0.125], ["Pt", "16d", 0.5, 0.5, 0.5]]}}, "values": {"volume_Å3_per_atom": 20.38, "density_g_per_cm3": 15.14, "formation_energy_eV_per_atom": -1.088, "band_gap_eV": 0.0, "magnetic_order_without_4f_moments": "none"}, "measured": ["Measured at an unlisted temperature: a = 7.575 Å (Transactions of the Metallurgical Society of AIME 236, 1509, 1966; COD 1524291). The relaxed volume is 12.5% larger."], "notes_on_the_results": {"notes": ["Relaxed ErPt₂: space group Fd-3m, 6 atoms in the primitive cell, 20.38 Å³ per atom, 15.14 g/cm³", "Neighbours: Er has 12 Pt at 3.27 Å and 4 Er at 3.41 Å. Pt has 6 Pt at 2.79 Å and 6 Er at 3.27 Å [icosahedron].", "Formation energy: −1.088 eV per atom, from hcp Er (space group P6_3/mmc) and fcc Pt (space group Fm-3m).", "Magnetism: no moments. No lower state came from starting with parallel spins. Er's 4f moment is left out, since its 4f electrons are held in the core.", "Band gap (vdW-DF2): none, so it is a metal. The density of states at the Fermi level, averaged over about 0.1 eV, is 0.66 per eV per atom."]}, "run_times": {"this_calculation": ["VASP, vdW-DF2 single point, 4 runs (6 atoms): from 24 s (6×6×6 k-mesh, light settings) to 43 s (6×6×6 k-mesh, spin-polarised, light settings) on 16 vCPUs, summing to 2.1 min.", "The learned potential PET-OMat, finite-difference Hessian to precondition DFT's relaxation (6 atoms): 6 s on 4 vCPUs (AMD EPYC).", "VASP, vdW-DF2 relaxation (6 atoms, 6×6×6 k-mesh, 3 steps): 78 s on 16 vCPUs (AMD EPYC).", "VASP, vdW-DF2 single point with band energies (6 atoms, 7×7×7 k-mesh, bands at 45 k-points): 54 s on 16 vCPUs (AMD EPYC).", "Together these used 69 vCPU-minutes."]}}